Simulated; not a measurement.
{"formula": "Sr2IrPdAl4", "space_group": "Amm2", "property": "Mössbauer parameters", "of": {"nucleus": "193Ir"}, "method": {"name": "r²SCAN", "program": "dft", "known_error": "These runs use's own PAW data, which differ from the ground state's."}, "notes": ["Spin–orbit coupling is left out, which can move the gradients at and beside Ir. In our tests it moved some heavy elements' by next to nothing, and Bi's in Bi₂Se₃ by over half."], "values": {"sites": {"Ir": {"isomer_shift_mm_per_s": 1.08, "quadrupole_splitting_mm_per_s": 3.84, "Vzz_1e21_V_per_m2": 24.8, "asymmetry": 0.13, "Vzz_axis": "along c"}}}, "structure": {"cell": {"a": 7.356, "b": 4.241, "c": 11.462}, "sites": [["Sr", "2a", 0, 0, 0], ["Sr", "2b", 0.5, 0, 0.0955], ["Ir", "2a", 0, 0, 0.2666], ["Pd", "2b", 0.5, 0, 0.8283], ["Al", "4c", 0.1841, 0, 0.732], ["Al", "4c", 0.3076, 0, 0.3641]], "relaxed_in": "r²SCAN", "starting_structure": "a calculated one from the Open Quantum Materials Database"}, "ground_state": {"method": "r²SCAN", "program": "dft", "energy_above_hull_meV_per_atom": 1, "magnetic_order": "none"}, "notes_on_the_results": {"notes": ["The parameters are for atoms at rest. Velocities are for the γ ray of 73 keV. The splitting has the sign of eQVzz, for the ground level's tabulated quadrupole moment Q of +751 mb (Stone, IAEA, INDC(NDS)-0833, 2021).", "By Löwdin's projections in the DFT code, Ir's d orbitals hold 8.25 electrons, and dxy + dx²−y² − (dxz + dyz)/2 − dz² is −0.10, with z along the axis of Vzz. These counts move charge from anions to cations, so they compare only between sites with like neighbours, and to about 0.03 electron. A positive imbalance makes Vzz more positive, but uneven p orbitals, which aren't counted, often outweigh it.", "The isomer shift is against Ir metal, from the density at the nucleus by a straight line that is fitted to the measured shifts of 7 sites. So few sites make the known error itself unsure, and five of them are complex ions, which we calculated in salts of our own choice."]}, "run_times": {"this_property": ["r²SCAN single point with electric field gradients (8 atoms, 2,240 k-points): 65 s on 4 vCPUs (Intel Xeon).", "r²SCAN single point with electric field gradients on a coarser k-mesh as a check (8 atoms, 1,120 k-points): 65 s on 4 vCPUs (Intel Xeon).", "r²SCAN single point (8 atoms, 540 k-points): 35 s on 4 vCPUs (AMD EPYC).", "Together these used 11 vCPU-minutes."]}}